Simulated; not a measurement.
{"material": "Ni(111) on In₂O₃(110) (bixbyite structure)", "family": "metal films on oxides and halides", "design": {"metal": "Ni(111)", "substrate": "In2O3(110)"}, "interface": "Ni(111) on In₂O₃(110) (bixbyite structure)", "metal_structure": "fcc", "model": "A clean film on a clean face, at 0 K. It is strained to a common cell with at least six of its atoms to a layer, and never to a smaller one or a multiple of that, even where the two lattices match, so it usually meets the face at many different sites. The work of adhesion is the work to part them, or twice the metal's surface energy if that is less. The contact angle follows from it by the Young–Dupré equation.", "method": "r²SCAN+rVV10 with PAW at 450 eV, in the DFT code. The learned potential PET-MAD searched for the face's reconstruction and the film's placing, and DFT relaxed the lowest that it found, with the ceramic's lower half held and the film's outer layers rigid. There is no dipole correction. Each material's crystal and surface energy, and an insulator's band edges, were calculated once beforehand, and aren't among this design's timed runs.", "check_against_measurements": {"summary": "The work of adhesion was compared with published wetting, mostly read at second hand (Harding 1970, Ogino 1973, Li 1992, Gladkikh 2015, and others). Nearly all is of liquid drops, whose works were divided by 0.78, the median ratio of the liquids' measured tensions to the calculated surface energies. On 46 pairs, changes were 0.73 J/m² off, against 0.84 for predicting none, but changes of substrate alone were no better than predicting none, and Fe, Co and Ni on silica came out about 1 J/m² too low. So the least change is supported only for a change of metal. A single contact angle, fitted to all pairs, does better, at 0.60. Pairs that reacted in the laboratory were left out, though some are allowed here, such as Ti on MgO. The angle was not scored, and the height and the barrier are unchecked. Three pairs that were found later, on Y₂O₃ and BaTiO₃, were missed by 0.4 to 0.6 J/m², and leave those figures nearly as they are. Only 16 of the listed crystals were compared, so the rest are unchecked, as are films of Sb, Bi and compounds.", "properties": {"work of adhesion": {"bar": "missed, with an error in a change of 0.73 J/m² where at most 0.45 was allowed, and 73% of signs right where 80% were needed", "least_change_taken_as_resolved": "0.8 J/m²"}}, "failed": {"a work of adhesion's change between two substrates": "an error in a change of 0.68 J/m², against a bar of 0.45 and 0.60 for predicting no change"}}, "warnings": ["A barrier below about 1 eV may be no barrier at all, since r²SCAN's Fermi level stops near its own conduction edge, which lies up to 0.8 eV below HSE06's.", "The pair was screened for reactions by a potential with no spin, which can miss this metal's."], "caution": "Some of these results are doubtful; see the notes after them.", "work_of_adhesion_J_per_m2": 1.99, "work_to_part_J_per_m2": 1.99, "work_to_part_before_sides_relax_J_per_m2": 2.85, "work_to_part_by_PET_MAD_J_per_m2": 1.62, "given_back_as_sides_relax_J_per_m2": {"film": 0.36, "ceramic": 0.5}, "contact_angle_degrees": 101, "metal_surface_energy_J_per_m2": 2.47, "ceramic_surface_energy_mean_of_both_faces_J_per_m2": 1.53, "first_layer_above_highest_ceramic_atom_angstrom": 1.49, "first_layer_to_nearest_ceramic_atom": {"Ni–O": {"least_angstrom": 1.91, "mean_angstrom": 2.5, "film_atoms": 14, "film_atoms_near_the_least": 8, "near_means_within_angstrom": 0.35}, "Ni–In": {"least_angstrom": 2.47, "mean_angstrom": 2.81, "film_atoms": 14, "film_atoms_near_the_least": 7, "near_means_within_angstrom": 0.35}}, "in_the_top_angstrom_of_a_cell_of_the_bare_face": "6 O and 4 In", "area_angstrom2": 72.5, "film_principal_strains": [0.0543, -0.0554], "angle_as_laid_between_film_shortest_in_plane_bond_and_face_shortest_repeat_degrees": 14.4, "k_mesh": [3, 3, 1], "electron_barrier_with_HSE06_edges_eV": -0.13, "ceramic_HSE06_gap_on_its_mesh_eV": 2.65, "barrier_range_over_the_middle_atoms_eV": 0.42, "barrier_definition": "The bulk's HSE06 conduction edge, lined up on the electrostatic potential at the slab's middle atoms, less the slab's r²SCAN+rVV10 Fermi level. The range is the span of those atoms' line-ups. That span is between single sites of a thin, relaxed slab, and isn't the mean's error. In 173 test designs the innermost atoms alone moved the mean by at most about 0.25 eV.", "bulk_HSE06_and_r2SCAN_edges_seconds_on_16_CPUs": 905, "structure_relaxed_by_PET_MAD": {"cell_angstrom": [[-2.924, 8.27, 0.0], [-8.772, 0.0, 0.0], [0.0, 0.0, 31.981]], "elements": ["O", "O", "In", "O", "In", "In", "O", "In", "O", "O", "In", "O", "O", "O", "In", "In", "O", "O", "O", "In", "O", "O", "In", "O", "In", "In", "O", "In", "O", "O", "In", "O", "O", "O", "In", "In", "O", "O", "O", "In", "O", "O", "In", "O", "In", "In", "O", "In", "O", "O", "In", "O", "O", "O", "In", "In", "O", "O", "O", "In", "O", "O", "In", "O", "In", "In", "O", "In", "O", "O", "In", "O", "O", "O", "In", "In", "O", "O", "O", "In", "Ni", "Ni", "Ni", "Ni", "Ni", "Ni", "Ni", "Ni", "Ni", "Ni", "Ni", "Ni", "Ni", "Ni", "Ni", "Ni", "Ni", "Ni", "Ni", "Ni", "Ni", "Ni", "Ni", "Ni", "Ni", "Ni", "Ni", "Ni", "Ni", "Ni", "Ni", "Ni", "Ni", "Ni", "Ni", "Ni", "Ni", "Ni", "Ni", "Ni", "Ni", "Ni", "Ni", "Ni", "Ni", "Ni", "Ni", "Ni", "Ni", "Ni", "Ni", "Ni", "Ni", "Ni", "Ni", "Ni"], "positions_angstrom": [[-2.297, 0.1, 5.5], [-5.029, 2.054, 5.558], [-7.102, 1.827, 5.794], [-2.67, 5.756, 5.714], [-7.319, 8.248, 5.914], [-10.227, 4.133, 5.922], [-9.108, 2.392, 5.707], [-4.64, 6.4, 6.093], [-6.766, 6.178, 6.046], [-9.488, 8.102, 6.023], [-1.639, 1.166, 7.237], [-9.19, 5.175, 7.426], [-6.83, 2.932, 7.524], [-2.48, 3.176, 7.482], [-4.596, 2.817, 7.577], [-10.438, 6.943, 7.495], [-4.889, 4.915, 7.729], [-3.763, 0.78, 7.808], [-3.724, 7.526, 7.733], [-7.096, 5.075, 7.827], [-9.633, 8.266, 9.02], [-0.692, 1.842, 9.082], [-10.03, 3.982, 9.168], [-6.516, 6.555, 9.336], [-7.315, 2.078, 9.428], [-4.37, 6.202, 9.388], [-2.23, 5.849, 9.417], [-4.593, 0.147, 9.639], [-5.168, 2.296, 9.661], [-7.938, 4.162, 9.713], [-10.425, 7.364, 10.9], [-4.986, 4.893, 11.02], [-2.061, 3.374, 11.035], [-3.862, 7.481, 11.066], [-1.264, 1.314, 11.177], [-7.112, 5.449, 11.177], [-3.351, 0.905, 11.279], [-7.818, 1.244, 11.336], [-8.344, 7.261, 11.34], [-4.188, 2.961, 11.419], [-8.064, 4.234, 12.67], [-10.728, 6.228, 12.705], [-4.185, 6.062, 12.702], [-5.411, 1.921, 12.956], [-1.456, 4.129, 12.967], [-4.382, 0.006, 12.956], [-6.273, 6.368, 13.041], [-7.498, 2.196, 13.221], [-0.943, 2.03, 13.255], [-3.609, 4.031, 13.36], [-7.497, 5.303, 14.496], [-3.351, 1.023, 14.633], [-3.864, 7.014, 14.594], [-8.335, 7.377, 14.682], [-10.414, 6.969, 14.712], [-4.581, 2.825, 14.809], [-7.834, 0.814, 14.936], [-9.607, 4.866, 14.931], [-6.696, 3.377, 14.998], [-1.261, 0.885, 14.997], [-3.722, 4.027, 16.442], [-6.489, 5.984, 16.242], [-7.084, 8.143, 16.303], [-9.547, 2.369, 16.637], [-4.337, 6.163, 16.518], [-7.332, 2.092, 16.624], [-5.179, 1.714, 16.689], [-1.623, 4.285, 16.801], [-10.976, 6.435, 16.764], [-2.048, -0.058, 16.856], [-4.674, 3.142, 18.241], [-7.85, 0.75, 18.233], [-7.706, 7.562, 18.281], [-6.866, 3.374, 18.31], [-7.048, 5.479, 18.24], [-1.219, 1.115, 18.341], [-9.179, 5.076, 18.344], [-4.845, 5.469, 18.499], [-2.486, 3.174, 19.106], [-9.891, 7.136, 18.425], [-7.048, 5.694, 20.759], [-8.966, 7.416, 20.748], [-11.301, 6.821, 20.601], [-4.79, 6.175, 20.241], [-8.613, 9.776, 20.508], [-10.883, 9.172, 20.276], [-13.251, 8.525, 20.606], [-6.819, 7.973, 20.03], [-10.361, 11.542, 20.239], [-12.739, 10.949, 20.457], [-6.31, 10.314, 20.399], [-9.311, 5.037, 20.328], [-14.577, 12.738, 20.478], [-8.122, 12.135, 20.699], [-5.836, 5.056, 22.602], [-7.747, 6.842, 22.623], [-10.036, 6.219, 22.522], [-12.351, 5.64, 22.435], [-7.289, 9.149, 22.369], [-9.667, 8.663, 22.523], [-11.94, 8.027, 22.53], [-5.481, 7.384, 22.392], [-9.208, 10.985, 22.493], [-11.484, 10.368, 22.396], [-13.789, 9.797, 22.52], [-11.077, 12.706, 22.429], [-13.353, 12.156, 22.49], [-6.856, 11.517, 22.537], [-4.552, 4.558, 24.479], [-6.431, 6.33, 24.479], [-8.728, 5.74, 24.479], [-11.026, 5.149, 24.479], [-6.013, 8.693, 24.479], [-8.311, 8.102, 24.479], [-10.608, 7.512, 24.479], [-12.905, 6.921, 24.479], [-7.893, 10.465, 24.479], [-10.19, 9.874, 24.479], [-12.488, 9.284, 24.479], [-9.773, 12.237, 24.479], [-12.07, 11.647, 24.479], [-14.367, 11.056, 24.479], [-7.336, 5.346, 26.481], [-9.216, 7.118, 26.481], [-11.513, 6.527, 26.481], [-5.039, 5.936, 26.481], [-8.798, 9.481, 26.481], [-11.095, 8.89, 26.481], [-13.393, 8.299, 26.481], [-6.918, 7.708, 26.481], [-10.678, 11.253, 26.481], [-12.975, 10.662, 26.481], [-6.501, 10.071, 26.481], [-9.633, 4.755, 26.481], [-14.855, 12.434, 26.481], [-8.38, 11.844, 26.481]]}, "structure_relaxed_by_DFT": {"cell_angstrom": [[-2.924, 8.27, 0.0], [-8.772, 0.0, 0.0], [0.0, 0.0, 31.981]], "elements": ["O", "O", "In", "O", "In", "In", "O", "In", "O", "O", "In", "O", "O", "O", "In", "In", "O", "O", "O", "In", "O", "O", "In", "O", "In", "In", "O", "In", "O", "O", "In", "O", "O", "O", "In", "In", "O", "O", "O", "In", "O", "O", "In", "O", "In", "In", "O", "In", "O", "O", "In", "O", "O", "O", "In", "In", "O", "O", "O", "In", "O", "O", "In", "O", "In", "In", "O", "In", "O", "O", "In", "O", "O", "O", "In", "In", "O", "O", "O", "In", "Ni", "Ni", "Ni", "Ni", "Ni", "Ni", "Ni", "Ni", "Ni", "Ni", "Ni", "Ni", "Ni", "Ni", "Ni", "Ni", "Ni", "Ni", "Ni", "Ni", "Ni", "Ni", "Ni", "Ni", "Ni", "Ni", "Ni", "Ni", "Ni", "Ni", "Ni", "Ni", "Ni", "Ni", "Ni", "Ni", "Ni", "Ni", "Ni", "Ni", "Ni", "Ni", "Ni", "Ni", "Ni", "Ni", "Ni", "Ni", "Ni", "Ni", "Ni", "Ni", "Ni", "Ni", "Ni", "Ni"], "positions_angstrom": [[-2.297, 0.1, 5.5], [-5.029, 2.054, 5.558], [-7.102, 1.827, 5.794], [-2.67, 5.756, 5.714], [-7.319, 8.248, 5.914], [-10.227, 4.133, 5.922], [-9.108, 2.392, 5.707], [-4.64, 6.4, 6.093], [-6.766, 6.178, 6.046], [-9.488, 8.102, 6.023], [-1.639, 1.166, 7.237], [-9.19, 5.175, 7.426], [-6.83, 2.932, 7.524], [-2.48, 3.176, 7.482], [-4.596, 2.817, 7.577], [-10.438, 6.943, 7.495], [-4.889, 4.915, 7.729], [-3.763, 0.78, 7.808], [-3.724, 7.526, 7.733], [-7.096, 5.075, 7.827], [-9.633, 8.266, 9.02], [-0.692, 1.842, 9.082], [-10.03, 3.982, 9.168], [-6.516, 6.555, 9.336], [-7.315, 2.078, 9.428], [-4.37, 6.202, 9.388], [-2.23, 5.849, 9.417], [-4.593, 0.147, 9.639], [-5.168, 2.296, 9.661], [-7.938, 4.162, 9.713], [-10.425, 7.364, 10.9], [-4.986, 4.893, 11.02], [-2.061, 3.374, 11.035], [-3.862, 7.481, 11.066], [-1.264, 1.314, 11.177], [-7.112, 5.449, 11.177], [-3.351, 0.905, 11.279], [-7.818, 1.244, 11.336], [-8.344, 7.261, 11.34], [-4.188, 2.961, 11.419], [-8.071, 4.234, 12.652], [-10.727, 6.223, 12.688], [-4.184, 6.059, 12.706], [-5.414, 1.92, 12.932], [-1.459, 4.125, 12.981], [-4.382, 0.005, 12.959], [-6.274, 6.363, 13.022], [-7.497, 2.197, 13.226], [-0.943, 2.026, 13.237], [-3.614, 4.024, 13.336], [-7.508, 5.301, 14.49], [-3.344, 1.02, 14.6], [-3.86, 7.011, 14.576], [-8.339, 7.369, 14.66], [-10.416, 6.96, 14.714], [-4.58, 2.824, 14.796], [-7.826, 0.806, 14.907], [-9.616, 4.862, 14.932], [-6.701, 3.378, 14.962], [-1.254, 0.883, 14.985], [-3.721, 4.031, 16.387], [-6.477, 5.992, 16.207], [-7.08, 8.146, 16.28], [-9.543, 2.367, 16.583], [-4.33, 6.161, 16.513], [-7.331, 2.101, 16.611], [-5.176, 1.716, 16.635], [-1.631, 4.272, 16.842], [-10.977, 6.437, 16.754], [-2.043, -0.056, 16.826], [-4.65, 3.137, 18.204], [-7.863, 0.774, 18.199], [-7.714, 7.575, 18.234], [-6.837, 3.388, 18.26], [-7.033, 5.488, 18.207], [-1.233, 1.135, 18.31], [-9.146, 5.1, 18.312], [-4.834, 5.439, 18.47], [-2.429, 3.191, 18.962], [-9.888, 7.159, 18.406], [-7.035, 5.693, 20.76], [-8.93, 7.416, 20.737], [-11.264, 6.801, 20.612], [-4.772, 6.186, 20.229], [-8.587, 9.776, 20.507], [-10.885, 9.162, 20.288], [-13.222, 8.532, 20.603], [-6.769, 7.972, 19.99], [-10.381, 11.544, 20.242], [-12.737, 10.955, 20.447], [-6.293, 10.317, 20.401], [-9.312, 5.05, 20.325], [-14.569, 12.72, 20.434], [-8.132, 12.148, 20.68], [-5.794, 5.076, 22.603], [-7.714, 6.862, 22.628], [-9.993, 6.25, 22.515], [-12.303, 5.66, 22.441], [-7.278, 9.176, 22.38], [-9.636, 8.693, 22.513], [-11.912, 8.047, 22.524], [-5.453, 7.413, 22.392], [-9.182, 11.011, 22.495], [-11.475, 10.407, 22.39], [-13.774, 9.821, 22.518], [-11.038, 12.743, 22.454], [-13.329, 12.178, 22.476], [-6.833, 11.548, 22.528], [-4.496, 4.611, 24.492], [-6.375, 6.384, 24.492], [-8.673, 5.793, 24.492], [-10.97, 5.202, 24.492], [-5.958, 8.746, 24.492], [-8.255, 8.156, 24.492], [-10.552, 7.565, 24.492], [-12.85, 6.974, 24.492], [-7.837, 10.518, 24.492], [-10.135, 9.928, 24.492], [-12.432, 9.337, 24.492], [-9.717, 12.291, 24.492], [-12.014, 11.7, 24.492], [-14.312, 11.109, 24.492], [-7.28, 5.399, 26.493], [-9.16, 7.171, 26.493], [-11.457, 6.58, 26.493], [-4.983, 5.99, 26.493], [-8.742, 9.534, 26.493], [-11.04, 8.943, 26.493], [-13.337, 8.353, 26.493], [-6.863, 7.762, 26.493], [-10.622, 11.306, 26.493], [-12.919, 10.715, 26.493], [-6.445, 10.125, 26.493], [-9.578, 4.808, 26.493], [-14.799, 12.488, 26.493], [-8.325, 11.897, 26.493]]}, "notes_on_the_results": {"known_limit": "The size of a negative barrier is unsure. Such a value says only that this method finds no barrier, with r²SCAN+rVV10's Fermi level above even HSE06's bulk conduction edge. Electrons can then enter the ceramic and bend its bands over 1 to 3 nm, so the value depends on the depth at which it's read, which here is the middle of a thin slab. On TiO₂ and titanates, and less so on NaTaO₃ and WO₃, a negative value may come more from the line-up than from bending, as it depends on which atoms place the edge. Which atoms place the edge correctly wasn't established.", "warnings": ["The ceramic's top, from which the height is taken, is at its highest O, and 0.45 Å above the bare face's. Of the atoms in its outer 1 Å, 1 of 6 O has risen by 0.45 Å, 2 of 4 In have risen by 0.13 to 0.16 Å and 1 of 6 O has sunk by 0.14 Å. The rest have kept their heights within 0.1 Å."]}, "run_times": ["search of a film's placings with PET-MAD (136 atoms): 150 s on 16 vCPUs (AMD EPYC).", "r²SCAN+rVV10 relaxation of a slab (136 atoms): 931 s on 60 vCPUs (AMD EPYC).", "r²SCAN+rVV10 relaxation of a slab, 4 runs (56 to 80 atoms): 70 to 1,147 s each on 16 vCPUs (AMD EPYC).", "r²SCAN+rVV10 levels of a slab (136 atoms): 124 s on 60 vCPUs (AMD EPYC)."]}